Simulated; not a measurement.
{"formula": "Cs6HfS4", "space_group": "P6_3mc", "property": "Bader charges", "method": {"name": "r²SCAN+rVV10, with Bader's analysis of the density", "program": "our DFT code", "known_error": "In our tests on over 100 crystals, our DFT code's and VASP's mean charges of an element differed by 0.01 e in the median, and by about 0.3 e at most, in perchlorates, where our DFT code's match a calculation with all the electrons."}, "notes": ["Sites are numbered by element in the order of the structure's list, and are given only where an element's atoms differ by 0.05 e or more.", "A Bader charge is not an oxidation state: in a salt it's usually smaller, and in an alloy it also counts how the atoms share the space.", "Our own script averages the atoms' charges, and gives any maximum of the density on a bond between two like atoms of a non-metal or metalloid to those atoms.", "Electrons between the atoms, as in an electride, count as an atom's unless the density has a maximum there.", "The values leave out spin–orbit coupling."], "caution": "The crystal's structure or ground state is in some doubt; see the notes after the results.", "values": {"mean_charges_e": {"Cs": 0.62, "Hf": 1.99, "S": -1.38}, "charges_of_unlike_sites_e": {"Cs1": 0.54, "Cs2": 0.7}, "mean_basin_volumes_Å3": {"Cs": 44.0, "Hf": 15.1, "S": 38.4}, "electrons_outside_the_atoms_per_formula_unit": 0.2}, "structure": {"cell": {"a": 10.906, "c": 8.564}, "sites": [["Cs", "6c", 0.1348, 0.8652, 0], ["Cs", "6c", 0.463, 0.537, 0.3114], ["Hf", "2b", "1/3", "2/3", 0.714], ["S", "2b", "1/3", "2/3", -0.003], ["S", "6c", 0.2138, 0.7862, 0.62]], "relaxed_in": "r²SCAN+rVV10", "starting_structure": "a calculated one from the Alexandria database"}, "ground_state": {"method": "r²SCAN+rVV10", "program": "our DFT code", "energy_above_hull_meV_per_atom": 60, "magnetic_order": "none", "kind_of_order_is_decided_in_this_method": false}, "notes_on_the_results": {"notes": ["The density has maxima away from the nuclei, whose 0.20 electrons per formula unit belong to no atom.", "The remaining notes are on the crystal's structure and ground state.", "A rougher run with a net moment of 2 μB held in the primitive cell lay 5.1 meV per atom lower, so a state with moments probably lies lower."]}, "run_times": {"this_property": ["Our DFT code, r²SCAN+rVV10 single point with Bader charges (22 atoms, 150 k-points): 42 s on 16 vCPUs (Intel Xeon)."]}}